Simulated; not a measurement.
{"formula": "ZnS", "space_group": "P6_3mc", "property": "point defect", "of": {"defect": "interstitial S"}, "method": {"name": "HSE06 supercell at one k-point, with the atoms relaxed from where r²SCAN left them after a search in PBEsol, and corrected for its size, with r²SCAN's changes of energy in a larger supercell of 112 atoms", "program": "VASP 6.6.1, with our DFT code for the band gap and the permittivities, and pydefect 0.10.1 for the correction", "known_error": "This sort of defect wasn't checked systematically, but donors' levels deeper than 0.1 eV were 0.3 eV from measured ones on average, and anion vacancies' 0.5 eV; those tests had no larger supercell and no relaxation in the hybrid."}, "notes": ["Charges from +2 to −2 were calculated, in a supercell of 56 atoms whose images lie 10.1 Å apart. There, at one mean-value k-point, away from Γ, VASP relaxed 35 defect structures with PBEsol, and then, with r²SCAN, the best at each charge that the defect held. A relaxation stops, often at its first step in the second functional, once it is predicted to gain under 4 meV more in the first or 8 meV in the second, and that gain is counted. One that runs out of steps may have up to 50 meV left. The size correction (after Kumagai and Oba) uses a static permittivity of 8.4 to 8.6 by axis.", "Each charge's spin was chosen in PBEsol, at a k-point that splits degenerate levels, so a higher one may be the true one. Only its likeliest places were calculated, so a lower one may have been missed. Only the nearest neighbours are listed, so longer bonds may be left out.", "The remaining notes are on the crystal's structure and ground state.", "The gap in r²SCAN is typically 20 to 30% too narrow, by our tests."], "caution": "Some of these results are doubtful; see the notes after them.", "structure": {"cell": {"a": 3.809, "c": 12.466}, "sites": [["Zn", "2a", 0, 0, 0], ["Zn", "2b", "1/3", "2/3", 0.2499], ["S", "2a", 0, 0, 0.1871], ["S", "2b", "1/3", "2/3", 0.4375]], "relaxed_in": "r²SCAN", "starting_structure": "a measured one from the Crystallography Open Database"}, "values": {"host_band_gap_eV": 3.4, "stable_charges": [2, 1, 0, -2], "transition_levels": [{"charges": "+2/+1", "above_valence_band_eV": 0.23, "below_conduction_band_eV": 3.17}, {"charges": "+1/0", "above_valence_band_eV": 0.61, "below_conduction_band_eV": 2.79}, {"charges": "0/-2", "above_valence_band_eV": 3.14, "below_conduction_band_eV": 0.26}], "capture_of_a_carrier": {"charge_before": 1, "captures": "electron", "zero_phonon_line_eV": 2.79, "relaxation_energy_eV": 0.52, "mean_phonon_energy_meV": 38, "huang_rhys_factor": null, "classical_barrier_to_nonradiative_capture_eV": 2.49, "emission_peak_if_radiative_eV": 2.28, "emission_width_at_300_K_eV": 0.42}}, "ground_state": {"method": "r²SCAN", "program": "our DFT code", "energy_above_hull_meV_per_atom": 0, "magnetic_order": "none"}, "notes_on_the_results": {"notes": ["VASP then relaxed the perfect cell and six of the defect's structures in HSE06, on the same lattice. The perfect cell's atoms moved by up to 0.01 Å, which gained 0.00 eV, and the defect's structures were given the same moves beforehand. The valence-band top is the perfect cell's highest level, moved by r²SCAN's step from its k-point to the true top, and the gap of 3.4 eV is HSE06's by our DFT code.", "With r²SCAN, VASP also relaxed the states that are stable or nearly so in a larger supercell, of 112 atoms whose images lie 13.2 Å apart, and corrected them likewise. That changed their energies by +0.05 eV at +2, −0.02 eV at +1, −0.06 eV at 0, 0.00 eV at −1 and 0.00 eV at −2. HSE06 wasn't run in that cell, and its energies at those charges are given the same changes.", "As the Fermi level rises through the gap, the defect's charge goes from +2 to +1, then 0, then −2. (+2/+1) lies 0.23 eV above the valence-band top and 3.17 eV below the conduction-band bottom. (+1/0) lies 0.61 eV above the valence-band top and 2.79 eV below the conduction-band bottom. (0/−2) lies 3.14 eV above the valence-band top and 0.26 eV below the conduction-band bottom. It takes more than one electron at once (negative U), and there the charge −1 lies 0.56 eV higher.", "Counting from the valence-band top, the study from r²SCAN's energies, in the same gap, has (+2/+1) at 0.03 eV; (+1/0) at 0.66 eV; (0/−2) at 3.11 eV.", "At a charge of −2, it has 6 Zn at 2.40 to 2.62 Å and 3 S at 2.85 to 2.88 Å. At a charge of 0, it has 1 S at 2.01 Å and 2 Zn at 2.28 to 2.31 Å, and one S atom has moved 1.0 Å away from it. At a charge of +1, with one unpaired electron and 75% of the atoms' spin on two S, it has 1 S at 1.98 Å and 1 Zn at 2.34 Å, and one S atom has moved 1.1 Å away from it. At a charge of +2, it has 2 S at 2.04 to 2.08 Å and 1 Zn at 2.39 Å, and 2 S atoms have moved 0.7 to 0.8 Å off their sites.", "The defect's own relaxation in HSE06 gained 0.04 eV at +2, 0.04 eV at +1, 0.02 eV at 0, 0.03 eV at −1 and 0.04 eV at −2.", "At a charge of +1 the defect can capture an electron from the conduction-band bottom, which frees 2.79 eV. The atoms then move, by 7.3 amu^½ Å in mass-weighted distance, and give 0.52 eV to phonons, so the emission peaks at 2.28 eV. Of that relaxation, 0.13 eV is the correction for the cell's size, mostly for the ions' polarisation beyond it. The motion and its forces are only those within the cell. By the forces that set off that motion, the phonons' mean energy is 38 meV, and so the Huang–Rhys factor is 14. That makes the band 0.33 eV wide at half its height in the cold, and 0.42 eV at 300 K. The two states' parabolas cross 2.5 eV up, which is the classical barrier to capture without light. Any error in HSE06's gap passes into these energies. Stiff modes rule the phonons' mean energy, and far softer ones the atoms' motion, so that Huang–Rhys factor can't be trusted. In our one test, HSE06 put the emission of C in GaN 0.6 eV too low.", "That near the valence-band top, and at so high a charge, (+2/+1) may not lie in the gap at all, given the error of the correction for the cell's size. That near the conduction-band bottom, and at so high a charge, (0/−2) may not lie in the gap at all, given the error of the correction for the cell's size.", "HSE06 often makes so wide a gap too narrow, by a few tenths of an eV or, in the widest, by over 2 eV, so levels may lie further from one edge or both than is given, and one just inside the true gap may be missed.", "Another form of this crystal is 1 meV per atom lower, so this one may be unstable to a distortion that this supercell can't hold."]}, "run_times": {"this_property": ["Our DFT code, r²SCAN single point (8 atoms, 72 k-points): 7 s on 4 vCPUs (AMD EPYC).", "Our DFT code, HSE06 single point (8 atoms, 72 k-points): 16 s on 16 vCPUs (AMD EPYC).", "Our DFT code, r²SCAN single point with band energies (8 atoms, 192 k-points, bands at 4 k-points): 6 s on 4 vCPUs (AMD EPYC).", "Our DFT code, r²SCAN DFPT Γ-point phonons, permittivity and Born charges with their ground state (8 atoms, 147 k-points, further k-points of its own for the field's response): 23 s on 16 vCPUs (AMD EPYC).", "pydefect, finite-size charge corrections, 47 runs: 2 to 4 s each on 4 vCPUs, summing to 1.9 min.", "Its runs, timed or not, include those on the perfect crystal, and the semilocal search for the defect's structures."]}}